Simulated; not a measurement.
{"formula": "CsFeBr4", "space_group": "Pnma", "property": "magnetic ordering temperature, exchange couplings and magnons", "method": {"name": "r²SCAN+U+rVV10 (U = 2.5 eV on Fe) fit to collinear orders' energies, with a classical Monte Carlo", "program": "The DFT code and UppASD 6.0.2", "known_error": "On oxides and fluorides with a U it was mostly too low, and came within a quarter of the measured ordering temperature for 7 of 9 in our first test but only 1 of 11 in a second, where it gave 0.1 to 2 times the measured one, and it was far too high for a ferromagnetic iodide."}, "notes": ["These values belong to the calculated collinear order, which may well not be the real one, and another order would have others.", "The couplings are from the energies of collinear orders, with the relaxed crystal held. 12 runs were made, in cells of up to 48 atoms. The k-meshes have 8 to 12 points.", "The model leaves out anisotropy, which can hold a collinear order against a small gain.", "The Curie–Weiss temperature is much rougher than an ordering temperature, and can have the wrong sign where couplings compete.", "A coupling's neighbours are the number of such pairs that an atom of its first site has, on average.", "With the same couplings, quantum spins S would have mean-field and Curie–Weiss temperatures (S + 1)/S times as large as these classical ones.", "With a U the couplings and magnons may still be too strong. Classical spins order too low, which can hide that in the temperature.", "The remaining notes are on the crystal's structure and ground state.", "A real form can lie above another if it is made at high pressure or temperature. DFT can also misrank two forms, as r²SCAN puts rutile above anatase, and hcp Co above bcc.", "In our tests on five chlorides and bromides, the gap in r²SCAN with a U was up to 1.5 eV too narrow.", "r²SCAN+U+rVV10 can choose the wrong magnetic order, or give one to a crystal that really has none."], "caution": "Some of these results are doubtful; see the notes after them.", "structure": {"cell": {"a": 12.092, "b": 7.429, "c": 9.785}, "sites": [["Cs", "4c", 0.1803, 0.25, 0.1784], ["Fe", "4c", 0.0726, 0.25, 0.6918], ["Br", "4c", 0.2345, 0.25, 0.5592], ["Br", "4c", 0.4089, 0.25, 0.9361], ["Br", "8d", 0.0815, -0.002, 0.8369]], "relaxed_in": "r²SCAN+U+rVV10 (U = 2.5 eV on Fe)", "starting_structure": "a measured one from the Crystallography Open Database"}, "values": {"neel_temperature_K": null, "mean_field_temperature_K": null, "curie_weiss_temperature_K": -66, "model_keeps_the_order": false, "magnon_bandwidth_meV": null, "mean_spins_with_what_they_induce_μB": {"Fe": 5.0}, "chief_couplings": [{"pair": "Fe–Fe", "distance_Å": 5.56, "neighbours": 2, "spins": "opposed", "J_meV": 0.19}, {"pair": "Fe–Fe", "distance_Å": 6.15, "neighbours": 2, "spins": "parallel", "J_meV": 0.18}, {"pair": "Fe–Fe", "distance_Å": 7.3, "neighbours": 2, "spins": "opposed", "J_meV": -0.75}, {"pair": "Fe–Fe", "distance_Å": 7.43, "neighbours": 2, "spins": "parallel", "J_meV": -2.52}, {"pair": "Fe–Fe", "distance_Å": 7.49, "neighbours": 4, "spins": "opposed", "J_meV": -2.82}]}, "ground_state": {"method": "r²SCAN+U+rVV10", "program": "dft", "energy_above_hull_meV_per_atom": 11, "magnetic_order": "antiferromagnetic"}, "notes_on_the_results": {"notes": ["They are fitted to E = −Σ J e·e over pairs of unit vectors, so a positive J favours parallel spins. There are 5 couplings, out to 7.5 Å, which take in those of longer bonds. The fit misses the energies by 0.11 meV per spin, where those energies span 12 meV per spin.", "All of one atom's couplings add up to: Fe +7.71 meV. In such a sum each counts as positive where it favours this order. In the model, parallel spins lie 12 meV per spin above this order, with the structure held.", "Cooled in UppASD, the model ends in a spiral or canted state, 0.75 meV per spin below this order. That gain is 16.2% of the cooled state's energy. In that state the Fe–Fe pairs at 7.43 Å that are parallel in this order have a mean cosine of −0.22, and the Fe–Fe pairs at 7.49 Å that are opposed in this order have a mean cosine of −0.62.", "In a classical Monte Carlo (UppASD) the cooled state orders at 17 K, against 35 K in mean field. Since that state isn't the collinear order that was calculated, neither of its temperatures is given as a value.", "The remaining notes are on the crystal's structure and ground state.", "Another structure of this formula, one built by analogy with a form of CsFeI₄, in space group P2_1/c, lies 10 meV per atom below the crystal."]}, "run_times": {"this_property": ["r²SCAN+U+rVV10 single point, 12 runs (spin-polarised): from 13 s (24 atoms, 12 k-points) to 29 s (48 atoms, 9 k-points) on 16 vCPUs, summing to 4.4 min.", "UppASD, classical Heisenberg Monte Carlo temperature scan with the model's ground state (4 spins and 24 couplings per cell, supercells of some thousands of spins): 52 s on 16 vCPUs (AMD EPYC).", "Together these used 85 vCPU-minutes."]}}